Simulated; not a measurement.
{"formula": "Tl3TaSe4", "space_group": "I-43m", "property": "second-order optical susceptibility", "method": {"name": "r²SCAN perturbation theory to third order, for the electrons at low frequency with the ions held, on the structure from r²SCAN+rVV10", "program": "The DFT code, with our own scripts for the figures over directions", "known_error": "In our tests on 17 crystals with gaps over 1.5 eV in r²SCAN, a main entry was typically 15% from the one measured with infrared light and at worst 3 times it, in NaNO₂, and small entries were far rougher."}, "notes": ["The response has local fields but no excitons, and keeps r²SCAN's own gap, which is about 2.5 eV on its k-mesh, though a mesh can miss the band edges.", "d is half of χ⁽²⁾, in Voigt's notation with x, y and z along a, b and c. Symmetry, and Kleinman's at low frequency, gives the entries that aren't listed, and all change sign in the inverted crystal.", "A powder's d is Kurtz and Perry's root mean square over orientations, which ignores phase matching. The largest d is a size, without its sign.", "A direction in square brackets is a lattice vector's.", "The tests that give the known error had no compound of Tl.", "The values leave out spin–orbit coupling.", "The remaining notes are on the crystal's structure and ground state.", "The gap in r²SCAN+rVV10 is typically 20 to 30% too narrow, by our tests.", "With spin–orbit coupling a gap in r²SCAN+rVV10 is usually too narrow, so it needn't be nearer the real one than the gap without."], "structure": {"cell": {"a": 7.873}, "sites": [["Tl", "6b", 0, 0.5, 0.5], ["Ta", "2a", 0, 0, 0], ["Se", "8c", 0.176, 0.176, 0.176]], "relaxed_in": "r²SCAN+rVV10", "starting_structure": "a calculated one from the Materials Project"}, "values": {"powder_d_pm_per_V": 11.1, "largest_d_with_pump_and_harmonic_polarised_alike_pm_per_V": 15.2, "light_polarised_for_that_d": "along [111]", "d_pm_per_V": {"d14": 13.2}, "refractive_index": 2.69, "miller_ratio_pm_per_V": 0.046}, "ground_state": {"method": "r²SCAN+rVV10", "program": "dft", "energy_above_hull_meV_per_atom": 0, "magnetic_order": "none"}, "notes_on_the_results": {"notes": ["Miller's ratio is the powder's d over the cube of the mean linear susceptibility. The run bounds its own numerical error at 0.02 pm/V in an entry of d."]}, "run_times": {"this_property": ["r²SCAN DFPT Raman tensors and χ⁽²⁾ with their ground state (8 atoms, 4×4×4 k-mesh, 6×6×6 k-mesh for the density and further k-points of its own for the field's response): 52 s on 16 vCPUs (Intel Xeon)."]}}